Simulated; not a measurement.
{"series": "addition to dangling bonds, as the crystal changes (reaction: GeCl₂(g) → GeCl₂*; face: (001)-2×1; cover of the other sites: none; site: neighbouring atoms of two dimers in one row)", "what_changes": "the crystal", "about": "These values are gathered from the members' own records, and the series may have further members that aren't given here. A pair of members is compared in the methods that have both. The methods disagree on it if two put it in opposite orders, each by more than any stated margin, and it's otherwise too close to tell if one is within that margin. Signs are counted likewise. A percentage is null where the mean size is within the margin. Agreement between methods doesn't show that they're right.", "quantities": [{"quantity": "the reaction energy, in eV", "methods_and_checks": ["Plane-wave PAW DFT on slabs in the DFT code, with no zero-point terms. A learned potential proposed the structures, r²SCAN+rVV10 converged them, and any other method is a single point on those. This sort of step missed our check against measurements. Against the measured activation energy of acetylene's sticking on Si(001), with zero-point terms added and the lowest of our mechanisms, r²SCAN+rVV10 was 0.50 eV too low (311% of its size). On the same structures the error was 0.48 eV (302%) in HSE06-D3(BJ), 0.41 eV (255%) in rev-vdW-DF2, 0.01 eV (6%) in RPBE. An apparent activation energy of sticking is only a rough measure of the saddle's energy from the gas. RPBE has no dispersion term, so can put a state that dispersion binds, as it does a large adsorbed molecule, far too high. The methods' agreement is therefore also counted without it."], "members": [{"member": "Ge, at neighbouring atoms of two dimers in one row (bare Ge and bare Ge)", "r²SCAN+rVV10": -1.61, "HSE06-D3(BJ)": -1.66, "rev-vdW-DF2": -1.26, "RPBE": -0.66}, {"member": "Si, at neighbouring atoms of two dimers in one row (bare Si and bare Si)", "note": "Its own record lists a doubt.", "r²SCAN+rVV10": -2.03, "HSE06-D3(BJ)": -2.05, "rev-vdW-DF2": -1.47, "RPBE": -0.87}], "agreement": {"margin": 0.03, "all methods but RPBE": {"on_each_member's_sign": {"agree": 2, "disagree": 0}, "on_each_pair's_order": {"agree": 1, "disagree": 0}}, "all methods": {"on_each_member's_sign": {"agree": 2, "disagree": 0}, "on_each_pair's_order": {"agree": 1, "disagree": 0}}, "HSE06-D3(BJ) against r²SCAN+rVV10": {"on_each_member's_sign": {"agree": 2, "disagree": 0}, "on_each_pair's_order": {"agree": 1, "disagree": 0}, "mean_difference": -0.035, "mean_absolute_difference_as_percent_of_the_mean_size": 1.9, "mean_absolute_difference_in_changes_between_members_as_percent_of_their_mean_size": 7.1}, "rev-vdW-DF2 against r²SCAN+rVV10": {"on_each_member's_sign": {"agree": 2, "disagree": 0}, "on_each_pair's_order": {"agree": 1, "disagree": 0}, "mean_difference": 0.455, "mean_absolute_difference_as_percent_of_the_mean_size": 25.0, "mean_absolute_difference_in_changes_between_members_as_percent_of_their_mean_size": 50.0}, "RPBE against r²SCAN+rVV10": {"on_each_member's_sign": {"agree": 2, "disagree": 0}, "on_each_pair's_order": {"agree": 1, "disagree": 0}, "mean_difference": 1.05, "mean_absolute_difference_as_percent_of_the_mean_size": 58.0, "mean_absolute_difference_in_changes_between_members_as_percent_of_their_mean_size": 50.0}}}]}